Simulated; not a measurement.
{"formula": "Pd5SiSb", "space_group": "P4/mmm", "property": "orbital make-up of the electronic states", "method": {"name": "r²SCAN, with Löwdin's projections of the states", "program": "our DFT code", "known_error": "In our tests on 61 crystals, our DFT code and VASP agreed within 0.05 eV on a centre and 1 point on a share nine times in ten, but another choice of orbitals often changes a share by 10 to 60% of itself, and typically moves a centre by 0.1 eV, or by 0.3 for an early metal's d and 0.7 for a metal's p."}, "notes": ["Our DFT code projects the states on free atoms' orbitals, made orthogonal by Löwdin's method, and our own script averages over energy, so counts and shares are approximate.", "A shell's centre is the mean energy of the middle 80% of its filled states, over all its element's atoms, and its marks are the means around their 10% and 90% points. Its count includes its share of the bonds, so a formally empty shell has one too.", "Energies are from the Fermi level, and states are counted down to −12 eV, or −17 for Si 3p, Sb 5s and Sb 5p. A shell may have gaps between its marks, so its centre is a mean and needn't be a level. Weight in a distant band can pull a mark far out, and the centre too.", "Densities of states are of both spins, and are converged to about 5%, except beside narrow peaks and in dips. Those at the Fermi level are averaged over about 0.1 eV, so beside a steep edge they take in its tail.", "The rest of the states lies in shells that aren't named, such as most elements' outer s, or in no orbital, as between the atoms. Most metals' empty p shells aren't projected on, so their neighbours' counts and shares take in part of that weight.", "These states are calculated without spin–orbit coupling, which would split Sb 5p."], "values": {"filled_shells": {"Pd 4d": {"electrons_per_atom": 9.3, "centre_eV": -3.4, "lower_mark_eV": -5.5, "upper_mark_eV": -1.6}, "Si 3p": {"electrons_per_atom": 2.7, "centre_eV": -4.44, "lower_mark_eV": -6.4, "upper_mark_eV": -1.2}, "Sb 5s": {"electrons_per_atom": 1.6, "centre_eV": -10.08, "lower_mark_eV": -11.6, "upper_mark_eV": -2.1}, "Sb 5p": {"electrons_per_atom": 3.2, "centre_eV": -4.67, "lower_mark_eV": -6.6, "upper_mark_eV": -0.8}}, "states_at_the_fermi_level_per_eV_per_atom": 0.35, "mean_states_per_eV_per_atom_in_ranges_from_the_fermi_level": {"−1.5 to 0 eV": 0.48, "−0.3 to 0 eV": 0.31, "0 to 0.3 eV": 0.37, "0 to 1.5 eV": 0.37}, "shares_at_the_fermi_level_percent": {"Pd 4d": 49, "Sb 5p": 29, "Si 3p": 5, "Sb 5s": 2, "the rest": 14}, "states_at_the_fermi_level_per_eV_per_atom_of_its_element": {"Pd 4d": 0.24, "Si 3p": 0.13, "Sb 5s": 0.043, "Sb 5p": 0.72}}, "structure": {"cell": {"a": 3.979, "c": 6.982}, "sites": [["Pd", "1a", 0, 0, 0], ["Pd", "4i", 0, 0.5, 0.2974], ["Si", "1b", 0, 0, 0.5], ["Sb", "1c", 0.5, 0.5, 0]], "relaxed_in": "r²SCAN", "starting_structure": "a calculated one from the Alexandria database"}, "ground_state": {"method": "r²SCAN", "program": "our DFT code", "energy_above_hull_meV_per_atom": 3, "magnetic_order": "none"}, "notes_on_the_results": {"notes": ["Within 1.5 eV of the Fermi level the density of states, per eV and atom and averaged over about 0.1 eV, is highest (1.07) at −1.45 eV. Within 1.5 eV of the Fermi level it is lowest (0.16) at −0.55 eV."]}, "run_times": {"this_property": ["Our DFT code, r²SCAN single point with density of states (7 atoms, 405 k-points, 2,890-point k-mesh for the density of states): 47 s on 4 vCPUs (Intel Xeon)."]}}